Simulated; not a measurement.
{"formula": "Ti6MoFe5", "space_group": "Immm", "property": "plasma frequency and Fermi velocity", "method": {"name": "r²SCAN", "program": "The DFT code and BoltzTraP2 26.3.1", "known_error": "In our tests on 28 metals, its plasma frequencies missed the measured ones by 13% in the median and were mostly too high, most of all in the magnets Fe and FeSn, at 1.7 and 2.6 times the measured."}, "notes": ["BoltzTraP2 interpolated the bands from 1455 irreducible k-points. The sums over the Fermi surface are at 300 K, without spin–orbit coupling. The plasma frequency is Drude's, unscreened. All electrons are taken to have one mean free path λ, which isn't calculated. Correlations that make electrons heavier are left out.", "These are the figures of the magnetic order that is given, and can change much with that order.", "The remaining notes are on the crystal's structure and ground state.", "r²SCAN puts the magnetic metals Cr, Fe and Co too low in energy beside many of their compounds, so one that has been made can seem unstable, most of all where that element is among its competing phases.", "r²SCAN can give a metal moments that are too large, or that the real one lacks, and can choose the wrong order."], "values": {"plasma_frequency_eV": 4.29, "rms_fermi_velocity_1e5_m_per_s": 4.19, "resistivity_times_mean_free_path_1e-16_ohm_m2": 11.9, "lowest_plasma_frequency_eV": 4.14, "highest_plasma_frequency_eV": 4.5, "resistivity_times_mean_free_path_along_best_axis_1e-16_ohm_m2": 11.2, "resistivity_times_mean_free_path_along_worst_axis_1e-16_ohm_m2": 12.3, "spin_polarisation_of_current_percent": -26}, "structure": {"cell": {"a": 4.247, "b": 6.059, "c": 12.732}, "sites": [["Ti", "4g", 0, 0.2557, 0], ["Ti", "8l", 0, 0.2469, 0.3311], ["Mo", "2b", 0, 0.5, 0.5], ["Fe", "2c", 0.5, 0.5, 0], ["Fe", "4i", 0, 0, 0.1681], ["Fe", "4j", 0.5, 0, 0.3326]], "relaxed_in": "r²SCAN", "starting_structure": "a guess, made by putting other elements into a known structure and scaling its cell"}, "ground_state": {"method": "r²SCAN", "program": "dft", "energy_above_hull_meV_per_atom": 52, "magnetic_order": "ferrimagnetic"}, "notes_on_the_results": {"notes": ["The plasma frequency is 4.50 eV along b, 4.23 along a and 4.14 along c, with a root mean square of 4.29.", "The resistivity times λ is 11.2 × 10⁻¹⁶ Ω m² along b, 12.2 along a and 12.3 along c, with a harmonic mean of 11.9.", "The mean plasma frequency is 2.61 eV for the majority spin and 3.41 eV for the minority spin, which add in squares. In these sums the two spins have 0.21 and 0.34 states per eV and atom, with root-mean-square velocities of 4.13 and 4.23 × 10⁵ m/s. With one relaxation time, the current's spin polarisation is 26%, in favour of the minority spin."]}, "run_times": {"this_property": ["r²SCAN single point with band energies, 10 runs (12 atoms, 540 k-points, spin-polarised): from 30 s (bands at 280 k-points) to 51 s (bands at 485 k-points) on 16 vCPUs, summing to 6.9 min.", "BoltzTraP2, band interpolation and Boltzmann transport, 4 runs (12 atoms, 20 bands): from 6 s (93 irreducible k-points) to 19 s (1,455 irreducible k-points) on 4 vCPUs (AMD EPYC), summing to 40 s.", "Together these used 1.9 vCPU-hours."]}}